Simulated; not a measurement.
{"formula": "NaHg2TcO4", "space_group": "I-4m2", "property": "band gap", "method": {"name": "HSE06, without phonons or spin–orbit coupling, but for the values that name the coupling", "program": "dft", "known_error": "In our tests on 25 oxides of early transition metals to which it gave 2 to 4 eV, HSE06 missed the measured gap, mostly an edge of absorption, by 0.4 eV on average, and was usually too wide."}, "notes": ["The change that spin–orbit coupling makes to the gap is from HSE06 made self-consistent with it.", "Coordinates of k are in the reciprocal axes of the conventional cell."], "structure": {"cell": {"a": 6.585, "c": 8.332}, "sites": [["Na", "2a", 0, 0, 0], ["Hg", "2b", 0, 0, 0.5], ["Hg", "2c", 0, 0.5, 0.25], ["Tc", "2d", 0, 0.5, 0.75], ["O", "8i", 0.2886, 0, 0.131]], "relaxed_in": "r²SCAN+rVV10", "starting_structure": "a calculated one from the Alexandria database"}, "values": {"band_gap_eV": 2.02, "gap_type": "direct", "valence_top_at": "Γ", "conduction_bottom_at": "Γ", "least_direct_gap_eV": 2.02, "band_gap_with_spin_orbit_eV": 2.03, "gap_type_with_spin_orbit": "indirect, but nearly direct", "least_direct_gap_with_spin_orbit_eV": 2.04}, "ground_state": {"method": "r²SCAN+rVV10", "program": "dft", "energy_above_hull_meV_per_atom": 122, "band_gap_eV": 1.74, "band_gap_with_spin_orbit_eV": 1.75, "magnetic_order": "none"}, "notes_on_the_results": {"notes": ["The conduction bands are as low at a point near k = (0.25, 0, 0), to within 0.01 eV."]}, "run_times": {"this_property": ["HSE06 single point with band energies, 2 runs (8 atoms): 9 s (3×3×3 k-mesh, bands at 1 k-point) and 38 s (75 k-points, bands at 6 k-points) on 16 vCPUs (Intel Xeon).", "HSE06+SOC single point with band energies (8 atoms, 3×3×3 k-mesh, bands at 1 k-point): 60 s on 16 vCPUs (Intel Xeon).", "Together these used 29 vCPU-minutes."]}}